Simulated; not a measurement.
{"formula": "Cs2SrV3F12", "space_group": "C2/m", "property": "effective masses", "method": {"name": "r²SCAN+U without spin–orbit coupling or phonons, as the bare bands' conductivity masses, averaged over each edge's carriers at 300 K", "program": "The DFT code and BoltzTraP2 26.3.1"}, "notes": ["A carrier's mass is the harmonic mean over directions.", "The distance to the next band is the least at one k-point, among the states within 0.1 eV of the edge.", "A density-of-states mass is that of one band with both spins which would hold as many carriers.", "The moments are held in their order, which a real crystal may have lost at 300 K. Another order, even of nearly the same energy, can halve or double a heavy mass.", "Values are capped at 50 mₑ. A heavier mass is only rough, and the interpolation's noise can make it far too light.", "These masses can depend strongly on the U, and with the same U two codes differed by a quarter in one of our tests. Real carriers in such a crystal may hop as small polarons, which are left out.", "Coordinates of k are in the reciprocal axes of the conventional cell.", "The remaining notes are on the crystal's structure and ground state.", "In our tests on five chlorides and bromides, the gap in r²SCAN with a U was up to 1.5 eV too narrow. We have tested no fluoride, whose gap may be several eV too narrow.", "r²SCAN+U can choose the wrong magnetic order, or give one to a crystal that really has none.", "With a U, an order of the d orbitals can distort a crystal far more than it really does."], "caution": "Some of these results are doubtful; see the notes after them.", "structure": {"cell": {"a": 12.788, "b": 7.5, "c": 7.748, "beta": 126.12}, "sites": [["Cs", "4i", 0.3944, 0, 0.6382], ["Sr", "2a", 0, 0, 0], ["V", "2c", 0, 0, 0.5], ["V", "4e", 0.25, 0.25, 0], ["F", "4i", 0.1002, 0, 0.3725], ["F", "4i", 0.2426, 0, 0.0841], ["F", "8j", 0.1171, 0.2012, 0.7009], ["F", "8j", 0.1165, 0.288, 0.0375]], "relaxed_in": "r²SCAN+U (U = 1 eV on V)", "starting_structure": "a calculated one from the Alexandria database"}, "values": {"electron_mass_mₑ": 6.9, "electron_masses_by_direction_mₑ": {"at 17° from the normal to the ab plane": 3.0, "along b": 10, "at 17° from a": "over 50"}, "electron_density_of_states_mass_mₑ": 7.5, "effective_density_of_conduction_states_at_300_K_per_cm3": 5.2e+20, "conduction_bottom_at": "zone-boundary point k = (1, 0, 0)", "distance_to_the_next_conduction_band_of_its_spin_eV": 0.0, "distance_to_the_conduction_bottom_of_the_other_spin_eV": 1.8, "hole_mass_mₑ": 8.6, "hole_masses_by_direction_mₑ": {"at 16° from the normal to the ab plane": 3.9, "along b": 12, "at 16° from a": "over 50"}, "hole_density_of_states_mass_mₑ": 7.1, "effective_density_of_valence_states_at_300_K_per_cm3": 4.7e+20, "valence_top_at": "zone-boundary point k = (1, 0, 0)", "distance_to_the_next_valence_band_of_its_spin_eV": 0.07, "distance_to_the_valence_top_of_the_other_spin_eV": "over 3"}, "ground_state": {"method": "r²SCAN+U", "program": "dft", "energy_above_hull_meV_per_atom": 11, "magnetic_order": "ferromagnetic", "kind_of_order_is_decided_in_this_method": false}, "notes_on_the_results": {"notes": ["Electrons, whose edge lies at the zone-boundary point k = (1, 0, 0): 3.05 mₑ at 17° from the normal to the ab plane, 9.96 along b and 220 at 17° from a, with a harmonic mean of 6.94. Their density-of-states mass, that of one band with both spins which would hold as many carriers as all their valleys do, is 7.51 mₑ. At the edge's own wavevector, the next band of its spin lies 0.05 eV higher. Among the states within 0.1 eV of the edge, that vertical distance falls to zero. The other spin's edge lies about 1.80 eV higher.", "Holes, whose edge lies at the zone-boundary point k = (1, 0, 0): 3.86 mₑ at 16° from the normal to the ab plane, 11.5 along b and 1000 at 16° from a, with a harmonic mean of 8.65. Their density-of-states mass, that of one band with both spins which would hold as many carriers as all their valleys do, is 7.08 mₑ. At the edge's own wavevector, the next band of its spin lies 0.12 eV lower. Among the states within 0.1 eV of the edge, that vertical distance falls to about 0.07 eV. The other spin's edge lies about 4.81 eV lower.", "The gap of these bands, 0.31 eV, is well under HSE06's, 1.03, but HSE06 can overstate the gaps of such compounds, so either may be the nearer.", "The real crystal may be a metal, without these band edges.", "The remaining notes are on the crystal's structure and ground state.", "The crystal's relaxation moved far from the starting structure.", "The crystal's relaxation began in space group R-3m with 18 atoms in the primitive cell, and didn't keep that symmetry.", "The magnetic order is undecided, since the lowest states are too close to rank with confidence."], "on_the_method": {"known_error": "We have no test on magnets or on bands as narrow as its electrons' and holes', whose masses depend strongly on the functional and the U, and whose real carriers often hop as small polarons."}}, "run_times": {"this_property": ["r²SCAN+U single point with band energies, 5 runs (18 atoms, 128 k-points, spin-polarised): from 29 s (bands at 57 k-points) to 93 s (bands at 320 k-points) on 16 vCPUs, summing to 5.7 min.", "BoltzTraP2, band interpolation and Boltzmann transport (18 atoms, 5 bands, 524 irreducible k-points): 5 s on 4 vCPUs (Intel Xeon).", "Together these used 91 vCPU-minutes."]}}